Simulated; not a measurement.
{"formula": "Ru5CuSi4", "space_group": "P4/mmm", "property": "Mössbauer parameters", "of": {"nucleus": "99Ru"}, "method": {"name": "r²SCAN", "program": "dft", "known_error": "In our tests its isomer shifts missed 11 measured ones by 0.06 mm/s on average, of a range of 1.9."}, "notes": ["The parameters are for atoms at rest. Velocities are for the γ ray of 89.4 keV. The coupling is eQVzz, for the excited level's tabulated quadrupole moment Q of +231 mb (Stone, IAEA, INDC(NDS)-0833, 2021). A site's number counts its element's sites in the structure's order.", "The isomer shift is against Ru metal, from the density at the nucleus by a straight line that is fitted to the measured shifts of 11 sites. Four of those are complex ions, which we calculated in salts of our own choice. We haven't compared this nucleus's calculated couplings with measured ones."], "values": {"sites": {"Ru1": {"isomer_shift_mm_per_s": -0.44, "quadrupole_coupling_mm_per_s": -0.11, "Vzz_1e21_V_per_m2": -1.4, "asymmetry": 0, "Vzz_axis": "along c"}, "Ru2": {"isomer_shift_mm_per_s": -0.45, "quadrupole_coupling_mm_per_s": -0.08, "Vzz_1e21_V_per_m2": -1.04, "asymmetry": 0, "Vzz_axis": "along c"}, "Ru3": {"isomer_shift_mm_per_s": -0.39, "quadrupole_coupling_mm_per_s": 0.2, "Vzz_1e21_V_per_m2": 2.52, "asymmetry": 0, "Vzz_axis": "along c"}}, "mean_isomer_shift_mm_per_s": -0.42}, "structure": {"cell": {"a": 2.906, "c": 14.733}, "sites": [["Ru", "1a", 0, 0, 0], ["Ru", "2g", 0, 0, 0.1957], ["Ru", "2g", 0, 0, 0.3896], ["Cu", "1d", 0.5, 0.5, 0.5], ["Si", "2h", 0.5, 0.5, 0.1003], ["Si", "2h", 0.5, 0.5, 0.3021]], "relaxed_in": "r²SCAN", "starting_structure": "a calculated one from the Alexandria database"}, "ground_state": {"method": "r²SCAN", "program": "dft", "energy_above_hull_meV_per_atom": 43, "magnetic_order": "none"}, "notes_on_the_results": {"notes": ["At Ru1, a coarser mesh of k-points changes the quadrupole coupling by 0.01 mm/s.", "At Ru2, a coarser mesh of k-points changes the quadrupole coupling by 0.01 mm/s.", "By Löwdin's projections, Ru1's d orbitals hold 7.58 electrons, and dxy + dx²−y² − (dxz + dyz)/2 − dz² is +0.02, with z along the axis of Vzz; Ru2's d orbitals hold 7.59 electrons, and dxy + dx²−y² − (dxz + dyz)/2 − dz² is +0.02, with z along the axis of Vzz; Ru3's d orbitals hold 7.59 electrons, and dxy + dx²−y² − (dxz + dyz)/2 − dz² is −0.04, with z along the axis of Vzz. These counts move charge from anions to cations, so they compare only between sites with like neighbours, and to about 0.03 electron. A positive imbalance makes Vzz more positive, but uneven p orbitals, which aren't counted, often outweigh it."]}, "run_times": {"this_property": ["r²SCAN single point with electric field gradients (10 atoms, 3,136 k-points): 21 s on 16 vCPUs (AMD EPYC).", "r²SCAN single point with electric field gradients (10 atoms, 1,452 k-points): 34 s on 4 vCPUs (AMD EPYC).", "r²SCAN single point (10 atoms, 864 k-points): 32 s on 4 vCPUs (AMD EPYC).", "Together these used 10 vCPU-minutes."]}}